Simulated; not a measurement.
{"series": "A film of a polar (Pca2₁) fluorite-type crystal (111), 6 cation planes thick, at the polar bulk's lattice, between Cu(111) electrodes", "what_changes": "the film", "about": "These values are gathered from the members' own records, and the series may have further members that aren't given here. A pair of members is compared in the methods that have both. The methods disagree on it if two put it in opposite orders, each by more than any stated margin, and it's otherwise too close to tell if one is within that margin. Signs are counted likewise. A percentage is null where the mean size is within the margin. Agreement between methods doesn't show that they're right.", "quantities": [{"quantity": "the electron barrier at the top electrode, with the polarisation pointing towards it, with HSE06's band edges, in eV", "methods_and_checks": ["Each is a shorted, periodic stack at 0 K, relaxed in r²SCAN+rVV10 in VASP from one domain, with interfaces that the learned potential PET-MAD proposed. The other methods are single points on that structure. The electrodes are strained onto the film, by amounts and in cells that can differ between members. An alloy is one ordered arrangement. A stack with an electrode of pure Fe, Co or Ni has collinear spin, and any other has no spin, even if it's magnetic. A barrier is the distance from the Fermi level to the film's band edge, extrapolated to its outermost cations along the straight line of the electrostatic potential at its middle's atoms, whose slope is the field. In a polar (001) fluorite that line is fitted with a tail from each face, which falls to 31% a plane, so its field is the one that the middle would have without the faces' distortions. The values with HSE06's edges are r²SCAN+rVV10's, moved by HSE06's shift of the edge in the film's bulk, so for one bulk their changes are r²SCAN+rVV10's own. These ideal interfaces miss our marks against measured ones, which are rough, oxidised and full of defects. Our 52 barriers with HSE06's edges are a mean of 0.6 eV (28%) off, counting three that we couldn't calculate as wholly wrong, and their changes between electrodes 0.47 eV (94%), with 71% of signs right. In GaN the Fermi level always came out too near the valence band, by up to 1.2 eV. In our own tests, HSE06 in the whole stack differed from its edges alone by a mean of 0.15 eV, and by up to 0.7 (25%). An electrode twice as thick moved two stacks' barriers by up to 0.07 eV (3%), and Quantum ESPRESSO matched VASP's PBEsol barriers to a mean of 0.01 eV (under 1%). Faces of nearly the same energy can have very different barriers, and the search can miss a lower one. Between HfO₂, Hf₀.₅Zr₀.₅O₂ and ZrO₂ on one electrode, beyond the usual shift between those films, 30% of the barriers differed by over 0.25 eV (14% of their mean), and the worst by 2.5 eV, which can reverse the change on switching. So such a difference may come from the face that was found, and not from the film or electrode."], "members": [{"member": "HfO₂", "note": "Its cell has 45 Å², with an electrode strained by up to 6%. It has doubts on a distorted electrode.", "HSE06's edges on r²SCAN+rVV10's line-up": 2.14}, {"member": "Hf₀.₅Zr₀.₅O₂", "note": "Its cell has 45 Å², with an electrode strained by up to 6%.", "HSE06's edges on r²SCAN+rVV10's line-up": 1.97}, {"member": "ZrO₂", "note": "Its cell has 46 Å², with an electrode strained by up to 5%.", "HSE06's edges on r²SCAN+rVV10's line-up": 1.76}]}, {"quantity": "the electron barrier at the top electrode, with the polarisation pointing towards it, in eV", "methods_and_checks": ["Each is a shorted, periodic stack at 0 K, relaxed in r²SCAN+rVV10 in VASP from one domain, with interfaces that the learned potential PET-MAD proposed. The other methods are single points on that structure. The electrodes are strained onto the film, by amounts and in cells that can differ between members. An alloy is one ordered arrangement. A stack with an electrode of pure Fe, Co or Ni has collinear spin, and any other has no spin, even if it's magnetic. A barrier is the distance from the Fermi level to the film's band edge, extrapolated to its outermost cations along the straight line of the electrostatic potential at its middle's atoms, whose slope is the field. In a polar (001) fluorite that line is fitted with a tail from each face, which falls to 31% a plane, so its field is the one that the middle would have without the faces' distortions. These ideal interfaces miss our marks against measured ones, which are rough, oxidised and full of defects. Our 52 barriers with HSE06's edges are a mean of 0.6 eV (28%) off, counting three that we couldn't calculate as wholly wrong, and their changes between electrodes 0.47 eV (94%), with 71% of signs right. In GaN the Fermi level always came out too near the valence band, by up to 1.2 eV. In our own tests, HSE06 in the whole stack differed from its edges alone by a mean of 0.15 eV, and by up to 0.7 (25%). An electrode twice as thick moved two stacks' barriers by up to 0.07 eV (3%), and Quantum ESPRESSO matched VASP's PBEsol barriers to a mean of 0.01 eV (under 1%). Faces of nearly the same energy can have very different barriers, and the search can miss a lower one. Between HfO₂, Hf₀.₅Zr₀.₅O₂ and ZrO₂ on one electrode, beyond the usual shift between those films, 30% of the barriers differed by over 0.25 eV (14% of their mean), and the worst by 2.5 eV, which can reverse the change on switching. So such a difference may come from the face that was found, and not from the film or electrode."], "members": [{"member": "HfO₂", "note": "Its cell has 45 Å², with an electrode strained by up to 6%. It has doubts on a distorted electrode.", "r²SCAN+rVV10": 1.72, "PBEsol": 1.48, "LDA": 1.39, "RPBE": 1.59}, {"member": "Hf₀.₅Zr₀.₅O₂", "note": "Its cell has 45 Å², with an electrode strained by up to 6%.", "r²SCAN+rVV10": 1.55, "PBEsol": 1.32, "LDA": 1.26, "RPBE": 1.37}, {"member": "ZrO₂", "note": "Its cell has 46 Å², with an electrode strained by up to 5%.", "r²SCAN+rVV10": 1.35, "PBEsol": 1.13, "LDA": 1.08, "RPBE": 1.18}], "agreement": {"margin": 0.05, "all methods": {"on_each_member's_sign": {"agree": 3, "disagree": 0}, "on_each_pair's_order": {"agree": 3, "disagree": 0}}, "PBEsol against r²SCAN+rVV10": {"on_each_member's_sign": {"agree": 3, "disagree": 0}, "on_each_pair's_order": {"agree": 3, "disagree": 0}, "mean_difference": -0.23, "mean_absolute_difference_as_percent_of_the_mean_size": 14.9, "mean_absolute_difference_in_changes_between_members_as_percent_of_their_mean_size": 5.4}, "LDA against r²SCAN+rVV10": {"on_each_member's_sign": {"agree": 3, "disagree": 0}, "on_each_pair's_order": {"agree": 3, "disagree": 0}, "mean_difference": -0.297, "mean_absolute_difference_as_percent_of_the_mean_size": 19.3, "mean_absolute_difference_in_changes_between_members_as_percent_of_their_mean_size": 16.2}, "RPBE against r²SCAN+rVV10": {"on_each_member's_sign": {"agree": 3, "disagree": 0}, "on_each_pair's_order": {"agree": 3, "disagree": 0}, "mean_difference": -0.16, "mean_absolute_difference_as_percent_of_the_mean_size": 10.4, "mean_absolute_difference_in_changes_between_members_as_percent_of_their_mean_size": 13.5}}}, {"quantity": "the electron barrier at the top electrode, with the polarisation pointing away from it, with HSE06's band edges, in eV", "methods_and_checks": ["Each is a shorted, periodic stack at 0 K, relaxed in r²SCAN+rVV10 in VASP from one domain, with interfaces that the learned potential PET-MAD proposed. The other methods are single points on that structure. The electrodes are strained onto the film, by amounts and in cells that can differ between members. An alloy is one ordered arrangement. A stack with an electrode of pure Fe, Co or Ni has collinear spin, and any other has no spin, even if it's magnetic. A barrier is the distance from the Fermi level to the film's band edge, extrapolated to its outermost cations along the straight line of the electrostatic potential at its middle's atoms, whose slope is the field. In a polar (001) fluorite that line is fitted with a tail from each face, which falls to 31% a plane, so its field is the one that the middle would have without the faces' distortions. The values with HSE06's edges are r²SCAN+rVV10's, moved by HSE06's shift of the edge in the film's bulk, so for one bulk their changes are r²SCAN+rVV10's own. These ideal interfaces miss our marks against measured ones, which are rough, oxidised and full of defects. Our 52 barriers with HSE06's edges are a mean of 0.6 eV (28%) off, counting three that we couldn't calculate as wholly wrong, and their changes between electrodes 0.47 eV (94%), with 71% of signs right. In GaN the Fermi level always came out too near the valence band, by up to 1.2 eV. In our own tests, HSE06 in the whole stack differed from its edges alone by a mean of 0.15 eV, and by up to 0.7 (25%). An electrode twice as thick moved two stacks' barriers by up to 0.07 eV (3%), and Quantum ESPRESSO matched VASP's PBEsol barriers to a mean of 0.01 eV (under 1%). Faces of nearly the same energy can have very different barriers, and the search can miss a lower one. Between HfO₂, Hf₀.₅Zr₀.₅O₂ and ZrO₂ on one electrode, beyond the usual shift between those films, 30% of the barriers differed by over 0.25 eV (14% of their mean), and the worst by 2.5 eV, which can reverse the change on switching. So such a difference may come from the face that was found, and not from the film or electrode."], "members": [{"member": "HfO₂", "note": "Its cell has 45 Å², with an electrode strained by up to 6%. It has doubts on a distorted electrode.", "HSE06's edges on r²SCAN+rVV10's line-up": 2.3}, {"member": "Hf₀.₅Zr₀.₅O₂", "note": "Its cell has 45 Å², with an electrode strained by up to 6%.", "HSE06's edges on r²SCAN+rVV10's line-up": 2.09}, {"member": "ZrO₂", "note": "Its cell has 46 Å², with an electrode strained by up to 5%.", "HSE06's edges on r²SCAN+rVV10's line-up": 1.9}]}, {"quantity": "the electron barrier at the top electrode, with the polarisation pointing away from it, in eV", "methods_and_checks": ["Each is a shorted, periodic stack at 0 K, relaxed in r²SCAN+rVV10 in VASP from one domain, with interfaces that the learned potential PET-MAD proposed. The other methods are single points on that structure. The electrodes are strained onto the film, by amounts and in cells that can differ between members. An alloy is one ordered arrangement. A stack with an electrode of pure Fe, Co or Ni has collinear spin, and any other has no spin, even if it's magnetic. A barrier is the distance from the Fermi level to the film's band edge, extrapolated to its outermost cations along the straight line of the electrostatic potential at its middle's atoms, whose slope is the field. In a polar (001) fluorite that line is fitted with a tail from each face, which falls to 31% a plane, so its field is the one that the middle would have without the faces' distortions. These ideal interfaces miss our marks against measured ones, which are rough, oxidised and full of defects. Our 52 barriers with HSE06's edges are a mean of 0.6 eV (28%) off, counting three that we couldn't calculate as wholly wrong, and their changes between electrodes 0.47 eV (94%), with 71% of signs right. In GaN the Fermi level always came out too near the valence band, by up to 1.2 eV. In our own tests, HSE06 in the whole stack differed from its edges alone by a mean of 0.15 eV, and by up to 0.7 (25%). An electrode twice as thick moved two stacks' barriers by up to 0.07 eV (3%), and Quantum ESPRESSO matched VASP's PBEsol barriers to a mean of 0.01 eV (under 1%). Faces of nearly the same energy can have very different barriers, and the search can miss a lower one. Between HfO₂, Hf₀.₅Zr₀.₅O₂ and ZrO₂ on one electrode, beyond the usual shift between those films, 30% of the barriers differed by over 0.25 eV (14% of their mean), and the worst by 2.5 eV, which can reverse the change on switching. So such a difference may come from the face that was found, and not from the film or electrode."], "members": [{"member": "HfO₂", "note": "Its cell has 45 Å², with an electrode strained by up to 6%. It has doubts on a distorted electrode.", "r²SCAN+rVV10": 1.87, "PBEsol": 1.64, "LDA": 1.55, "RPBE": 1.74}, {"member": "Hf₀.₅Zr₀.₅O₂", "note": "Its cell has 45 Å², with an electrode strained by up to 6%.", "r²SCAN+rVV10": 1.66, "PBEsol": 1.44, "LDA": 1.39, "RPBE": 1.49}, {"member": "ZrO₂", "note": "Its cell has 46 Å², with an electrode strained by up to 5%.", "r²SCAN+rVV10": 1.49, "PBEsol": 1.28, "LDA": 1.24, "RPBE": 1.3}], "agreement": {"margin": 0.05, "all methods": {"on_each_member's_sign": {"agree": 3, "disagree": 0}, "on_each_pair's_order": {"agree": 3, "disagree": 0}}, "PBEsol against r²SCAN+rVV10": {"on_each_member's_sign": {"agree": 3, "disagree": 0}, "on_each_pair's_order": {"agree": 3, "disagree": 0}, "mean_difference": -0.22, "mean_absolute_difference_as_percent_of_the_mean_size": 13.1, "mean_absolute_difference_in_changes_between_members_as_percent_of_their_mean_size": 5.3}, "LDA against r²SCAN+rVV10": {"on_each_member's_sign": {"agree": 3, "disagree": 0}, "on_each_pair's_order": {"agree": 3, "disagree": 0}, "mean_difference": -0.28, "mean_absolute_difference_as_percent_of_the_mean_size": 16.7, "mean_absolute_difference_in_changes_between_members_as_percent_of_their_mean_size": 18.4}, "RPBE against r²SCAN+rVV10": {"on_each_member's_sign": {"agree": 3, "disagree": 0}, "on_each_pair's_order": {"agree": 3, "disagree": 0}, "mean_difference": -0.163, "mean_absolute_difference_as_percent_of_the_mean_size": 9.8, "mean_absolute_difference_in_changes_between_members_as_percent_of_their_mean_size": 15.8}}}, {"quantity": "the upward polarisation in the film's middle, as a share of the bulk's at the same strain, after relaxing from the upward state", "methods_and_checks": ["Each is a shorted, periodic stack at 0 K, relaxed in r²SCAN+rVV10 in VASP from one domain, with interfaces that the learned potential PET-MAD proposed. The other methods are single points on that structure. The electrodes are strained onto the film, by amounts and in cells that can differ between members. An alloy is one ordered arrangement. A stack with an electrode of pure Fe, Co or Ni has collinear spin, and any other has no spin, even if it's magnetic. The barriers' changes on switching also miss our mark. Eight are a mean of 0.7 eV (130%) from measured ones, which is worse than guessing no change. SrRuO₃'s screening length on BaTiO₃ is 2.1 and 3.4 times two measured ones. An electrode twice as thick moved two stacks' changes by 0.05 eV (14 and 10%). Faces of nearly the same energy can have very different barriers, and the search can miss a lower one. Between HfO₂, Hf₀.₅Zr₀.₅O₂ and ZrO₂ on one electrode, beyond the usual shift between those films, 30% of the barriers differed by over 0.25 eV (14% of their mean), and the worst by 2.5 eV, which can reverse the change on switching. So such a difference may come from the face that was found, and not from the film or electrode."], "members": [{"member": "HfO₂", "note": "Its cell has 45 Å², with an electrode strained by up to 6%. It has doubts on a distorted electrode.", "r²SCAN+rVV10": 0.94}, {"member": "Hf₀.₅Zr₀.₅O₂", "note": "Its cell has 45 Å², with an electrode strained by up to 6%.", "r²SCAN+rVV10": 0.95}, {"member": "ZrO₂", "note": "Its cell has 46 Å², with an electrode strained by up to 5%.", "r²SCAN+rVV10": 0.94}]}, {"quantity": "the top electrode's electron barrier with the polarisation pointing away from it, less that with it pointing towards it, in eV", "methods_and_checks": ["Each is a shorted, periodic stack at 0 K, relaxed in r²SCAN+rVV10 in VASP from one domain, with interfaces that the learned potential PET-MAD proposed. The other methods are single points on that structure. The electrodes are strained onto the film, by amounts and in cells that can differ between members. An alloy is one ordered arrangement. A stack with an electrode of pure Fe, Co or Ni has collinear spin, and any other has no spin, even if it's magnetic. A barrier is the distance from the Fermi level to the film's band edge, extrapolated to its outermost cations along the straight line of the electrostatic potential at its middle's atoms, whose slope is the field. In a polar (001) fluorite that line is fitted with a tail from each face, which falls to 31% a plane, so its field is the one that the middle would have without the faces' distortions. A cubic electrode on a perovskite starts from one registry in both polarities, and otherwise each polarity has its own lowest interfaces. A change in their bonding can outweigh the imperfect screening, and reverse the sign. The barriers' changes on switching also miss our mark. Eight are a mean of 0.7 eV (130%) from measured ones, which is worse than guessing no change. SrRuO₃'s screening length on BaTiO₃ is 2.1 and 3.4 times two measured ones. An electrode twice as thick moved two stacks' changes by 0.05 eV (14 and 10%). Faces of nearly the same energy can have very different barriers, and the search can miss a lower one. Between HfO₂, Hf₀.₅Zr₀.₅O₂ and ZrO₂ on one electrode, beyond the usual shift between those films, 30% of the barriers differed by over 0.25 eV (14% of their mean), and the worst by 2.5 eV, which can reverse the change on switching. So such a difference may come from the face that was found, and not from the film or electrode."], "members": [{"member": "HfO₂", "note": "Its cell has 45 Å², with an electrode strained by up to 6%. It has doubts on a distorted electrode.", "r²SCAN+rVV10": 0.15, "PBEsol": 0.16, "LDA": 0.16, "RPBE": 0.15}, {"member": "Hf₀.₅Zr₀.₅O₂", "note": "Its cell has 45 Å², with an electrode strained by up to 6%.", "r²SCAN+rVV10": 0.11, "PBEsol": 0.12, "LDA": 0.13, "RPBE": 0.11}, {"member": "ZrO₂", "note": "Its cell has 46 Å², with an electrode strained by up to 5%.", "r²SCAN+rVV10": 0.14, "PBEsol": 0.14, "LDA": 0.15, "RPBE": 0.13}], "agreement": {"margin": 0.05, "all methods": {"on_each_member's_sign": {"agree": 3, "disagree": 0}, "on_each_pair's_order": {"agree": 0, "disagree": 0, "too_close_to_tell": 3}}, "PBEsol against r²SCAN+rVV10": {"on_each_member's_sign": {"agree": 3, "disagree": 0}, "on_each_pair's_order": {"agree": 0, "disagree": 0, "too_close_to_tell": 3}, "mean_difference": 0.00667, "mean_absolute_difference_as_percent_of_the_mean_size": 5.0, "mean_absolute_difference_in_changes_between_members_as_percent_of_their_mean_size": null}, "LDA against r²SCAN+rVV10": {"on_each_member's_sign": {"agree": 3, "disagree": 0}, "on_each_pair's_order": {"agree": 0, "disagree": 0, "too_close_to_tell": 3}, "mean_difference": 0.0133, "mean_absolute_difference_as_percent_of_the_mean_size": 10.0, "mean_absolute_difference_in_changes_between_members_as_percent_of_their_mean_size": null}, "RPBE against r²SCAN+rVV10": {"on_each_member's_sign": {"agree": 3, "disagree": 0}, "on_each_pair's_order": {"agree": 0, "disagree": 0, "too_close_to_tell": 3}, "mean_difference": -0.00333, "mean_absolute_difference_as_percent_of_the_mean_size": 2.5, "mean_absolute_difference_in_changes_between_members_as_percent_of_their_mean_size": null}}}, {"quantity": "the top electrode's effective screening length, in Å", "methods_and_checks": ["Each is a shorted, periodic stack at 0 K, relaxed in r²SCAN+rVV10 in VASP from one domain, with interfaces that the learned potential PET-MAD proposed. The other methods are single points on that structure. The electrodes are strained onto the film, by amounts and in cells that can differ between members. An alloy is one ordered arrangement. A stack with an electrode of pure Fe, Co or Ni has collinear spin, and any other has no spin, even if it's magnetic. A barrier is the distance from the Fermi level to the film's band edge, extrapolated to its outermost cations along the straight line of the electrostatic potential at its middle's atoms, whose slope is the field. In a polar (001) fluorite that line is fitted with a tail from each face, which falls to 31% a plane, so its field is the one that the middle would have without the faces' distortions. The effective screening length is ε₀ times the barrier's change on switching, over the displacement field's. A cubic electrode on a perovskite starts from one registry in both polarities, and otherwise each polarity has its own lowest interfaces. A change in their bonding can outweigh the imperfect screening, and reverse the sign. The barriers' changes on switching also miss our mark. Eight are a mean of 0.7 eV (130%) from measured ones, which is worse than guessing no change. SrRuO₃'s screening length on BaTiO₃ is 2.1 and 3.4 times two measured ones. An electrode twice as thick moved two stacks' changes by 0.05 eV (14 and 10%). Faces of nearly the same energy can have very different barriers, and the search can miss a lower one. Between HfO₂, Hf₀.₅Zr₀.₅O₂ and ZrO₂ on one electrode, beyond the usual shift between those films, 30% of the barriers differed by over 0.25 eV (14% of their mean), and the worst by 2.5 eV, which can reverse the change on switching. So such a difference may come from the face that was found, and not from the film or electrode."], "members": [{"member": "HfO₂", "note": "Its cell has 45 Å², with an electrode strained by up to 6%. It has doubts on a distorted electrode.", "r²SCAN+rVV10": 0.023}, {"member": "Hf₀.₅Zr₀.₅O₂", "note": "Its cell has 45 Å², with an electrode strained by up to 6%.", "r²SCAN+rVV10": 0.017}, {"member": "ZrO₂", "note": "Its cell has 46 Å², with an electrode strained by up to 5%.", "r²SCAN+rVV10": 0.021}]}, {"quantity": "the field along the polarisation, in MV/cm", "methods_and_checks": ["Each is a shorted, periodic stack at 0 K, relaxed in r²SCAN+rVV10 in VASP from one domain, with interfaces that the learned potential PET-MAD proposed. The other methods are single points on that structure. The electrodes are strained onto the film, by amounts and in cells that can differ between members. An alloy is one ordered arrangement. A stack with an electrode of pure Fe, Co or Ni has collinear spin, and any other has no spin, even if it's magnetic. A barrier is the distance from the Fermi level to the film's band edge, extrapolated to its outermost cations along the straight line of the electrostatic potential at its middle's atoms, whose slope is the field. In a polar (001) fluorite that line is fitted with a tail from each face, which falls to 31% a plane, so its field is the one that the middle would have without the faces' distortions. A cubic electrode on a perovskite starts from one registry in both polarities, and otherwise each polarity has its own lowest interfaces. A change in their bonding can outweigh the imperfect screening, and reverse the sign. The barriers' changes on switching also miss our mark. Eight are a mean of 0.7 eV (130%) from measured ones, which is worse than guessing no change. SrRuO₃'s screening length on BaTiO₃ is 2.1 and 3.4 times two measured ones. An electrode twice as thick moved two stacks' changes by 0.05 eV (14 and 10%). Faces of nearly the same energy can have very different barriers, and the search can miss a lower one. Between HfO₂, Hf₀.₅Zr₀.₅O₂ and ZrO₂ on one electrode, beyond the usual shift between those films, 30% of the barriers differed by over 0.25 eV (14% of their mean), and the worst by 2.5 eV, which can reverse the change on switching. So such a difference may come from the face that was found, and not from the film or electrode."], "members": [{"member": "HfO₂", "note": "Its cell has 45 Å², with an electrode strained by up to 6%. It has doubts on a distorted electrode.", "r²SCAN+rVV10": -1.04, "PBEsol": -1.06, "LDA": -1.1, "RPBE": -1.0}, {"member": "Hf₀.₅Zr₀.₅O₂", "note": "Its cell has 45 Å², with an electrode strained by up to 6%.", "r²SCAN+rVV10": -0.77, "PBEsol": -0.84, "LDA": -0.91, "RPBE": -0.75}, {"member": "ZrO₂", "note": "Its cell has 46 Å², with an electrode strained by up to 5%.", "r²SCAN+rVV10": -0.93, "PBEsol": -0.97, "LDA": -1.03, "RPBE": -0.86}], "agreement": {"margin": 0.3, "all methods": {"on_each_member's_sign": {"agree": 3, "disagree": 0}, "on_each_pair's_order": {"agree": 0, "disagree": 0, "too_close_to_tell": 3}}, "PBEsol against r²SCAN+rVV10": {"on_each_member's_sign": {"agree": 3, "disagree": 0}, "on_each_pair's_order": {"agree": 0, "disagree": 0, "too_close_to_tell": 3}, "mean_difference": -0.0433, "mean_absolute_difference_as_percent_of_the_mean_size": 4.7, "mean_absolute_difference_in_changes_between_members_as_percent_of_their_mean_size": null}, "LDA against r²SCAN+rVV10": {"on_each_member's_sign": {"agree": 3, "disagree": 0}, "on_each_pair's_order": {"agree": 0, "disagree": 0, "too_close_to_tell": 3}, "mean_difference": -0.1, "mean_absolute_difference_as_percent_of_the_mean_size": 10.9, "mean_absolute_difference_in_changes_between_members_as_percent_of_their_mean_size": null}, "RPBE against r²SCAN+rVV10": {"on_each_member's_sign": {"agree": 3, "disagree": 0}, "on_each_pair's_order": {"agree": 0, "disagree": 0, "too_close_to_tell": 3}, "mean_difference": 0.0433, "mean_absolute_difference_as_percent_of_the_mean_size": 4.7, "mean_absolute_difference_in_changes_between_members_as_percent_of_their_mean_size": null}}}]}